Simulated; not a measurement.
{"formula": "Sb4SiTe7", "space_group": "P-3m1", "property": "vacancy", "of": {"defect": "Si vacancy", "charge": 0}, "method": {"name": "r²SCAN+rVV10 supercell, relaxed in a fixed cell", "program": "dft", "known_error": "In 25 pure metals the vacancy's energy was 0.3 eV from the measured one on average and up to 1.1 eV off, and five vacancies other than O's in compounds with a gap were 0.2 to 1.1 eV too low; no alloy or metallic compound was checked, and of magnetic compounds only two oxides, whose O vacancies were 0.3 and 0.9 eV too high."}, "notes": ["Only the neutral defect was calculated, though in a crystal with a gap a charged one may cost less.", "The values leave out spin–orbit coupling.", "The remaining notes are on the crystal's structure and ground state.", "Without spin–orbit coupling, a narrow gap in r²SCAN+rVV10 of a compound of Sb, Te, Hg or Tl can be too wide as well as too narrow.", "With spin–orbit coupling a gap in r²SCAN+rVV10 is usually too narrow, so it needn't be nearer the real one than the gap without."], "structure": {"cell": {"a": 4.247, "c": 24.018}, "sites": [["Sb", "2d", "1/3", "2/3", 0.1505], ["Sb", "2d", "1/3", "2/3", 0.417], ["Si", "1a", 0, 0, 0], ["Te", "1b", 0, 0, 0.5], ["Te", "2c", 0, 0, 0.222], ["Te", "2d", "1/3", "2/3", 0.6544], ["Te", "2d", "1/3", "2/3", 0.9339]], "relaxed_in": "r²SCAN+rVV10", "starting_structure": "a calculated one from the Alexandria database"}, "values": {"formation_energy_with_its_atom_put_in_its_element_eV": null, "element_as": null, "change_of_net_moment_muB": null}, "ground_state": {"method": "r²SCAN+rVV10", "program": "dft", "energy_above_hull_meV_per_atom": 62, "magnetic_order": "none"}, "notes_on_the_results": {"notes": ["Its energy isn't settled. The electrons or holes that it frees crowd the bands of so small a supercell, which can make its energy far too high. In a supercell of 84 atoms that repeats every 11.2 Å, the calculation gave −1.12 eV for the vacancy, against Si (space group Fd-3m). That is after 0.53 eV was taken off, by an estimate, for electrons or holes that crowd the bands. A lone vacancy's energy in this crystal may be very different, so nothing here counts as a value. A learned potential (PET-OMat) gave DFT its first guess. Five further starting structures for DFT had a new bond or two between the vacancy's anions, or one anion moved into the empty site. Those gave no clearly lower form."]}, "run_times": {"this_property": ["The learned potential PET-OMat, relaxations of a supercell with a vacancy (83 atoms, 1 defect position): 29 s on 16 vCPUs (Intel Xeon).", "r²SCAN+rVV10 relaxation in a fixed cell, 7 runs (4 k-points): from 53 s (84 atoms, 5 steps) to 2.7 min (83 atoms, 8 steps) on 16 vCPUs, summing to 11 min.", "r²SCAN+rVV10 single point, 15 runs: from 42 s (83 atoms, 4 k-points, spin-polarised) to 4.0 min (83 atoms, 24 k-points) on 16 vCPUs, summing to 30 min.", "r²SCAN+rVV10 single point, 2 runs (12 atoms): 21 s (28 k-points) and 77 s (168 k-points) on 4 vCPUs.", "Together these used 11 vCPU-hours.", "Its runs, timed or not, include those on the perfect crystal, but not any shared ones behind its element's energy."]}}